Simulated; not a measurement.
{"formula": "Ba3ScBi3", "space_group": "P2_1/c", "property": "surface energy and band edges", "of": {"face": "(0 1 0)", "termination": "Bi, with Ba at 0.62 Å, half a plane of Ba at 1.11 Å, half a plane of Ba at 1.34 Å and ScBi2 at 2.73 Å beneath it as cut"}, "method": {"name": "r²SCAN+rVV10 on a slab, with HSE06 for the band edges that are marked so", "program": "dft", "known_error": "In our tests on ten faces, ionisation energies were on average 0.4 eV off in HSE06 and 0.8 in r²SCAN, and up to 1.1 and 1.7 too low (MgO), and seven faces' affinities 0.3 and 0.4 eV off on average, and up to 0.9 and 1.2; the surface energy is untested."}, "notes": ["The cut isn't flat, but goes round some atoms.", "The slab is bare and stoichiometric. A learned potential (PET-OMat) chose its cut and starting positions, from which r²SCAN+rVV10 relaxed it, with its middle held. A reconstruction may have been missed.", "The remaining notes are on the crystal's structure and ground state.", "Without spin–orbit coupling, the gap in r²SCAN+rVV10 of a compound of Pb, Bi or Po can be far wider than the real one, as it is in PbTe and Bi₂Te₃.", "With spin–orbit coupling a gap in r²SCAN+rVV10 is usually too narrow, so it needn't be nearer the real one than the gap without."], "caution": "The crystal's structure or ground state is in some doubt; see the notes after the results.", "values": {"surface_energy_J_per_m2": 0.69, "ionisation_energy_eV": 3.51, "electron_affinity_eV": 2.31, "ionisation_energy_hse06_eV": 3.58, "electron_affinity_hse06_eV": 2.1, "gap_at_face_eV": 1.2, "tensile_surface_stress_averaged_over_directions_N_per_m": 0.1, "outer_atoms_move_out_from_slab_middle_A": {"Bi": 0.01}}, "structure": {"cell": {"a": 9.885, "b": 8.745, "c": 13.877, "beta": 99.38}, "sites": [["Ba", "4e", 0.0954, 0.2365, 0.0834], ["Ba", "4e", 0.2171, 0.7378, 0.2239], ["Ba", "4e", 0.4024, 0.1798, 0.8819], ["Sc", "4e", 0.3231, 0.5803, 0.9624], ["Bi", "4e", 0.1034, 0.0746, 0.3406], ["Bi", "4e", 0.2458, 0.6091, 0.4938], ["Bi", "4e", 0.4373, 0.0807, 0.6401]], "relaxed_in": "r²SCAN+rVV10", "starting_structure": "a guess, made by putting other elements into another crystal's structure, and relaxing or resizing it with learned potentials", "slab": {"atoms": 84, "thickness_A": 26.2, "surface_cell": {"a": 9.89, "b": 13.88, "gamma": 99.4}}}, "ground_state": {"method": "r²SCAN+rVV10", "program": "dft", "energy_above_hull_meV_per_atom": 0, "magnetic_order": "none"}, "notes_on_the_results": {"notes": ["The cut breaks 13.3 Ba–Bi (3.46 to 3.96 Å) bonds per nm², besides 3.0 Ba–Ba (4.40 to 4.49 Å) and 1.5 Ba–Sc (3.67 Å) contacts, for the two new faces together.", "The values leave out spin–orbit coupling, which takes the crystal's gap from 1.20 to 0.99 eV, and can move both band edges.", "The remaining notes are on the crystal's structure and ground state.", "The ground state's band edges weren't searched for again with spin–orbit coupling, so its gap with that may be too wide."]}, "run_times": {"this_property": ["The learned potential PET-OMat, first guess at the structure, which DFT may not use (28 atoms): 15 s on 4 vCPUs (AMD EPYC).", "The learned potential PET-OMat, screening and relaxations of candidate slabs, 3 runs (at most 128 atoms): from 56 s (1 face) to 6.6 min (14 faces) on 16 vCPUs, summing to 9.4 min.", "r²SCAN+rVV10 relaxation in a fixed cell, 8 runs (cell with vacuum): from 34 s (28 atoms, 4 k-points, 5 steps) to 4.3 min (84 atoms, 6 k-points, 6 steps) on 16 vCPUs, summing to 13 min.", "r²SCAN+rVV10 single point, 14 runs: from 8 s (28 atoms, 18 k-points) to 2.4 min (84 atoms, 9 k-points, cell with vacuum) on 16 vCPUs, summing to 11 min.", "r²SCAN+rVV10 single point with band energies, 6 runs: from 12 s (28 atoms, 18 k-points, bands at 1 k-point) to 8.7 min (84 atoms, 9 k-points, bands at 14 k-points, cell with vacuum) on 16 vCPUs, summing to 23 min.", "HSE06 single point with band energies (28 atoms, 4 k-points, bands at 3 k-points): 37 s on 32 vCPUs (Intel Xeon).", "HSE06 single point, 3 runs (cell with vacuum): from 67 s (28 atoms, 4 k-points) to 5.6 min (56 atoms, 4 k-points) on 16 vCPUs, summing to 9.6 min.", "Together these used 18 vCPU-hours.", "These runs were for 4 cuts of its faces together."]}}